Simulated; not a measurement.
{"formula": "Y6CuS5", "space_group": "C2/m", "property": "relaxed structure and formation energy", "method": {"name": "r²SCAN", "program": "dft", "known_error": "On compounds other than oxides and halides in our tests, it missed measured formation enthalpies by 0.06 eV per atom and volumes by 1.6% on average. Its competing phases and elements may have used one too. Put on one zero, their energies agreed within 0.13 meV per atom in nine of ten, but about one magnetic run in fifty ended in another state."}, "notes": ["A learned potential took the relaxation's first steps, and DFT finished it. No distortion of lower symmetry was looked for, except any that an order of spins or orbitals brings, so the crystal may be unstable against one.", "The hull is built from a list of measured and predicted phases of these elements, in the same method. Most of those were relaxed by a learned potential and then loosely by DFT, which in a few left the potential's cell as it was.", "In our tests the cohesive energies of 22 transition metals missed by 0.4 eV per atom on average, and a compound carries its elements' errors in proportion.", "The states at the Fermi level are averaged over about 0.1 eV.", "A label such as Y1 counts that element's sites, in the structure's order.", "The formation energy is relative to hcp Y (ferromagnetic in r²SCAN, unlike the real metal; the moments lower that metal by about 40 meV per Y atom), fcc Cu and orthorhombic S₈.", "Our list of phases has no other structure of this formula, so none was compared."], "structure": {"cell": {"a": 6.817, "b": 11.814, "c": 6.809, "beta": 109.49}, "sites": [["Y", "4i", 0.2463, 0, 0.7529], ["Y", "8j", 0.2457, 0.1646, 0.2456], ["Cu", "2a", 0, 0, 0], ["S", "2d", 0, 0.5, 0.5], ["S", "4g", 0, 0.3344, 0], ["S", "4h", 0, 0.1707, 0.5]], "relaxed_in": "r²SCAN", "before_relaxation": {"source": "a calculated one from the Alexandria database", "space_group": "C2/m", "cell": {"a": 6.826, "b": 11.833, "c": 6.818, "beta": 109.59}, "sites": [["Y", "4i", 0.2494, 0, 0.7501], ["Y", "8j", 0.2487, 0.1669, 0.2483], ["Cu", "2a", 0, 0, 0], ["S", "2d", 0, 0.5, 0.5], ["S", "4g", 0, 0.3344, 0], ["S", "4h", 0, 0.1693, 0.5]]}}, "values": {"formation_energy_eV_per_atom": -1.948, "energy_above_hull_meV_per_atom": 0, "cohesive_energy_eV_per_atom": 5.56, "band_gap_eV": 0.0, "states_at_fermi_level_per_eV_per_atom": 0.35, "unenhanced_sommerfeld_coefficient_mJ_per_K2_per_mol_of_atoms": 0.83, "density_g_per_cm3": 4.86, "volume_Å3_per_atom": 21.54, "magnetic_order": "none", "dimensions_of_bonding": 3, "is_polar": false, "nearest_neighbours_Å": {"Y–Cu": 2.74, "Y–S": 2.78}, "neighbours": {"Y1": "1 Cu at 2.74 Å and 5 S (2 at 2.78, 2 at 2.81 and 1 at 2.82 Å)", "Y2": "1 Cu at 2.74 Å and 5 S (2 at 2.78 and 3 at 2.79 Å)", "Cu": "6 Y at 2.74 Å [octahedron]", "S1": "6 Y (4 at 2.79 and 2 at 2.82 Å)", "S2": "6 Y (4 at 2.78 and 2 at 2.79 Å)", "S3": "6 Y (2 at 2.78, 2 at 2.79 and 2 at 2.81 Å)"}, "shortest_distances_of_other_pairs_Å": {"Y–Y": 3.86}, "lowest_mixture_of_other_formulas": [{"formula": "YS", "space_group": "Fm-3m", "share_of_atoms": 0.667, "formation_energy_eV_per_atom": -2.264, "structure_is_from": "the Materials Project"}, {"formula": "Y2CuS", "space_group": "Cmcm", "share_of_atoms": 0.333, "formation_energy_eV_per_atom": -1.278, "structure_is_from": "Alexandria"}], "energy_above_that_mixture_meV_per_atom": -13}, "notes_on_the_results": {"notes": ["Through its 5 S, each Y shares edges with 8 Y, and corners with 9 Y (Y–S–Y 88 to 180°). That count leaves out Cu.", "The relaxed crystal is itself among the listed phases, one from Alexandria.", "No lower state came from starting with parallel spins. The first, coarse run had moments, which died in the relaxation."]}, "run_times": {"relaxation_and_ground_state": ["The learned potential PET-MAD, first guess at the structure, which DFT may not use (12 atoms): 10 s on 4 vCPUs (Intel Xeon).", "r²SCAN single point, 2 runs (12 atoms): 15 s (5×5×5 k-mesh, light settings) and 32 s (36 k-points, spin-polarised) on 4 vCPUs (AMD EPYC).", "r²SCAN single point, 3 runs (12 atoms): from 9 s (5×5×5 k-mesh, spin-polarised, light settings) to 13 s (360 k-points) on 16 vCPUs (AMD EPYC), summing to 34 s.", "r²SCAN relaxation, 2 runs (12 atoms, 160 k-points, spin-polarised, 5 steps): 19 to 22 s each on 16 vCPUs (AMD EPYC).", "r²SCAN single point with band energies (12 atoms, 192 k-points, bands at 269 k-points): 22 s on 16 vCPUs (AMD EPYC).", "Together these used 30 vCPU-minutes."]}}